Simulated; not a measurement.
{"formula": "CrFeNi3", "space_group": "C2/m", "property": "electric field gradients and quadrupole couplings", "method": {"name": "r²SCAN", "program": "our DFT code", "known_error": "In our tests on 74 crystals, none a known magnet or with a U, 83 quadrupole couplings lay typically 10% from the measured ones, but small ones can be far off, and in four salts with nearly degenerate d orbitals Fe's Mössbauer splittings were mostly 1.6 to 3 times too large."}, "notes": ["The gradients are for atoms at rest. Vzz is the tensor's principal value of largest size. A coupling is the size of eQVzz/h, for the isotope's tabulated quadrupole moment Q (Stone, IAEA, INDC(NDS)-0833, 2021). A site's number counts its element's sites in the structure's order.", "The gradients are those of the magnetic state, whose order, uneven filling of the orbitals or slight distortion can give a site a gradient or an asymmetry that the structure's symmetry forbids. Where it makes a site's atoms differ, the largest is given. An NQR line leaves out the hyperfine field of that order, which would split it.", "The remaining notes are on the crystal's structure and ground state.", "r²SCAN puts the magnetic metals Cr, Fe and Co too low in energy beside many of their compounds, so one that has been made can seem unstable, most of all where that element is among its competing phases.", "r²SCAN can give a metal moments that are too large, or that the real one lacks, and can choose the wrong order."], "caution": "Some of these results are doubtful; see the notes after them.", "values": {"sites": {"Cr": {"Vzz_1e21_V_per_m2": 0.29, "asymmetry": 0.66, "Vzz_axis": "along b", "isotope": "53Cr", "quadrupole_coupling_size_MHz": 1.04, "highest_NQR_line_MHz": 0.557}, "Fe": {"Vzz_1e21_V_per_m2": -1.52, "asymmetry": 0.36}, "Ni1": {"Vzz_1e21_V_per_m2": -1.52, "asymmetry": 0.37, "isotope": "61Ni", "quadrupole_coupling_size_MHz": 5.95, "highest_NQR_line_MHz": 3.04}, "Ni2": {"Vzz_1e21_V_per_m2": -1.59, "asymmetry": 0.56, "isotope": "61Ni", "quadrupole_coupling_size_MHz": 6.23, "highest_NQR_line_MHz": 3.27}, "Ni3": {"Vzz_1e21_V_per_m2": 0.73, "asymmetry": 0.93, "isotope": "61Ni", "quadrupole_coupling_size_MHz": 2.86, "highest_NQR_line_MHz": 1.62}}}, "structure": {"cell": {"a": 7.984, "b": 3.559, "c": 7.978, "beta": 89.78}, "sites": [["Cr", "4i", 0.1518, 0, 0.4464], ["Fe", "4i", 0.3535, 0, 0.0559], ["Ni", "4i", 0.0532, 0, 0.146], ["Ni", "4i", 0.2446, 0, 0.7575], ["Ni", "4i", 0.4532, 0, 0.3435]], "relaxed_in": "r²SCAN", "starting_structure": "a calculated one from the Alexandria database"}, "ground_state": {"method": "r²SCAN", "program": "our DFT code", "energy_above_hull_meV_per_atom": 125, "magnetic_order": "antiferromagnetic"}, "notes_on_the_results": {"notes": ["By Löwdin's projections, Cr's d orbitals hold 5.15 electrons, and dxy + dx²−y² − (dxz + dyz)/2 − dz² is +0.03, with z along the axis of Vzz. These counts move charge from anions to cations, so they compare only between sites with like neighbours, and to about 0.03 electron. A positive imbalance makes Vzz more positive, but uneven p orbitals, which aren't counted, often outweigh it.", "The gradient at Ni1, Ni2 and Ni3 is less sure than the known error says. In our repeats of gradients over 0.3 × 10²¹ V/m² that passed our other checks, our DFT code's and VASP's sizes differed by over a quarter at 17 of 48 sites of Ni and 12 of 44 of Ir, against 4% of all others.", "At Fe, Ni1, Ni2 and Ni3, a coarser mesh of k-points may change the gradient by up to a quarter, or by 0.04 × 10²¹ V/m² where it is small.", "Where the asymmetry is near 1, Vzz's sign and axis say little."]}, "run_times": {"this_property": ["Our DFT code, r²SCAN single point with electric field gradients, 2 runs (20 atoms, spin-polarised): 60 s (540 k-points) and 3.1 min (768 k-points) on 16 vCPUs.", "Our DFT code, r²SCAN single point (20 atoms, 432 k-points, spin-polarised): 2.6 min on 16 vCPUs (Intel Xeon).", "Together these used 1.8 vCPU-hours."]}}